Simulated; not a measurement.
{"formula": "ZrO2", "space_group": "P2_1/c", "property": "point defect", "of": {"defect": "S on O's site", "site": ["O", "4e", 0.4313, 0.1674, 0.6551]}, "method": {"name": "HSE06 supercell at one k-point, with the atoms relaxed from where r²SCAN left them after a search in PBEsol, and corrected for its size, with r²SCAN's changes of energy in a larger supercell of 144 atoms", "program": "VASP 6.6.1, with our DFT code for the band gap and the permittivities, and pydefect 0.10.1 for the correction", "known_error": "This sort of defect wasn't checked systematically, but donors' levels deeper than 0.1 eV were 0.3 eV from measured ones on average, and anion vacancies' 0.5 eV; those tests had no larger supercell and no relaxation in the hybrid."}, "notes": ["No charge more positive than +4 was calculated, though it may reach one, so a level may be missing. An electron that might trap itself beside it wasn't sought. Only the nearest neighbours are listed, so longer bonds may be left out. An element's sites are numbered in the order in which the structure lists them.", "The remaining notes are on the crystal's structure and ground state.", "The gap in r²SCAN is typically 20 to 30% too narrow, by our tests."], "caution": "Some of these results are doubtful; see the notes after them.", "values": {"host_band_gap_eV": 5.26, "stable_charges": [4, 2, 0, -2], "further_charges_may_be_stable": true, "transition_levels": [{"charges": "+4/+2", "above_valence_band_eV": 1.61, "below_conduction_band_eV": 3.64}, {"charges": "+2/0", "above_valence_band_eV": 2.18, "below_conduction_band_eV": 3.08}, {"charges": "0/-2", "above_valence_band_eV": 5.25, "below_conduction_band_eV": 0.01}]}, "structure": {"cell": {"a": 5.154, "b": 5.225, "c": 5.332, "beta": 99.41}, "sites": [["Zr", "4e", 0.2239, 0.0422, 0.2903], ["O", "4e", 0.0503, 0.7427, 0.5222], ["O", "4e", 0.4313, 0.1674, 0.6551]], "relaxed_in": "r²SCAN", "starting_structure": "a measured one from the Crystallography Open Database"}, "ground_state": {"method": "r²SCAN", "program": "our DFT code", "energy_above_hull_meV_per_atom": 0, "magnetic_order": "none"}, "notes_on_the_results": {"notes": ["Charges from +4 to −2 were calculated, in a supercell of 72 atoms whose images lie 9.6 Å apart. There, at one mean-value k-point, away from Γ, VASP relaxed 92 defect structures with PBEsol, and then, with r²SCAN, the best at each charge that the defect held. A relaxation stops, often at its first step in the second functional, once it is predicted to gain under 4 meV more in the first or 8 meV in the second, and that gain is counted. One that runs out of steps may have up to 50 meV left. The size correction (after Kumagai and Oba) uses a static permittivity of 17 to 23 by axis. Each of two sites of O had its own search through the charges. The numbers here are for the site O2, on which the defect costs least in r²SCAN, to within 0.1 eV, in mid-gap.", "VASP then relaxed the perfect cell and seven of the defect's structures in HSE06, on the same lattice. The perfect cell's atoms moved by up to 0.01 Å, which gained 0.03 eV, and the defect's structures were given the same moves beforehand. The valence-band top is the perfect cell's highest level, moved by r²SCAN's step from its k-point to the true top. The gap of 5.26 eV is HSE06's by our DFT code on r²SCAN's structure, plus the 0.05 eV by which relaxing widened it at the cell's k-point.", "With r²SCAN, VASP also relaxed the states that are stable or nearly so in a larger supercell, of 144 atoms whose images lie 12.5 Å apart, and corrected them likewise. That changed their energies by +0.12 eV at +4, +0.03 eV at +3, +0.07 eV at +2, +0.04 eV at +1, 0.00 eV at 0, +0.06 eV at −1 and +0.05 eV at −2. HSE06 wasn't run in that cell, and its energies at those charges are given the same changes.", "As the Fermi level rises through the gap, the defect's charge goes from +4 to +2, then 0, then −2. (+4/+2) lies 1.61 eV above the valence-band top and 3.64 eV below the conduction-band bottom. It takes more than one electron at once (negative U), and there the charge +3 lies 0.50 eV higher. (+2/0) lies 2.18 eV above the valence-band top and 3.08 eV below the conduction-band bottom. It takes more than one electron at once (negative U), and there the charge +1 lies 0.57 eV higher. (0/−2) lies 5.25 eV above the valence-band top and 0.01 eV below the conduction-band bottom. It takes more than one electron at once (negative U), and there the charge −1 lies 0.13 eV higher.", "Counting from the valence-band top, the study from r²SCAN's energies, in HSE06's gap of 5.21 eV on r²SCAN's structure, has (+4/+2) at 1.49 eV; (+2/0) at 2.04 eV; (0/−2) at 5.16 eV.", "At a charge of 0, it has 3 Zr at 2.40 to 2.59 Å and 5 O at 2.69 to 2.86 Å, where O had 3 Zr at 2.06 to 2.15 Å and 5 O at 2.54 to 2.98 Å, and lies 0.8 Å off the site. At a charge of −2, it has 4 Zr at 2.38 to 2.67 Å and 4 O at 2.57 to 2.83 Å, where O had 3 Zr at 2.06 to 2.15 Å and 2 O at 2.85 to 2.97 Å, and lies 1.1 Å off the site. At a charge of +2, it has 1 O at 1.68 Å, where O had 3 Zr at 2.06 to 2.15 Å, and lies 1.4 Å off the site. At a charge of +4, it has 2 O at 1.57 Å, where O had 3 Zr at 2.06 to 2.15 Å, and lies 1.0 Å off the site, and one O atom has moved 0.9 Å towards the defect's site.", "The defect's own relaxation in HSE06 gained 0.04 eV at +4, 0.04 eV at +3, 0.02 eV at +2, 0.02 eV at +1, 0.01 eV at 0, 0.02 eV at −1 and 0.02 eV at −2.", "That near the conduction-band bottom, and at so high a charge, (0/−2) may not lie in the gap at all, given the error of the correction for the cell's size.", "The levels on the other site are only for information, and are from r²SCAN's energies in the first supercell, counted from HSE06's valence-band top. On O1 it costs 0.47 eV more in mid-gap, and has (+4/0) at 1.96 eV.", "HSE06 often makes so wide a gap too narrow, by a few tenths of an eV or, in the widest, by over 2 eV, so levels may lie further from one edge or both than is given, and one just inside the true gap may be missed."]}, "run_times": {"this_property": ["Our DFT code, r²SCAN single point (12 atoms, 72 k-points): 8 s on 4 vCPUs (AMD EPYC).", "Our DFT code, HSE06 single point with band energies (12 atoms, 40 k-points, bands at 5 k-points): 29 s on 16 vCPUs (AMD EPYC).", "Our DFT code, r²SCAN single point with band energies (12 atoms, 126 k-points, bands at 4 k-points): 7 s on 4 vCPUs (AMD EPYC).", "Our DFT code, r²SCAN DFPT Γ-point phonons, permittivity and Born charges with their ground state (12 atoms, 72 k-points, further k-points of its own for the field's response): 28 s on 16 vCPUs (Intel Xeon).", "pydefect, finite-size charge corrections, 111 runs: 2 to 4 s each on 4 vCPUs, summing to 4.1 min.", "Its runs, timed or not, include those on the perfect crystal, and the semilocal search for the defect's structures."]}}